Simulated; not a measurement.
{"formula": "CsRb2Na3I6", "space_group": "C2/m", "property": "relaxed structure and formation energy", "method": {"name": "r²SCAN+rVV10", "program": "our DFT code"}, "notes": ["A learned potential took the relaxation's first steps, and DFT finished it. No distortion of lower symmetry was looked for, except any that an order of spins or orbitals brings, so the crystal may be unstable against one.", "The values with spin–orbit coupling rest on a further run, with no atom moved. All the others leave it out. In our tests on six compounds, our DFT code and VASP differed by 0.01 eV per atom on average in the coupling's effect on the formation energy.", "The hull is built from a list of measured and predicted phases of these elements, in the same method. Most of those were relaxed by a learned potential and then loosely by DFT, which in a few left the potential's cell as it was.", "A label such as Na1 counts that element's sites, in the structure's order.", "The formation energy is relative to bcc Cs, bcc Rb, bcc Na and solid I₂.", "Our list of phases has no other structure of this formula, so none was compared.", "The gap of a halide in r²SCAN+rVV10 is typically 25 to 35% too narrow, by our tests.", "With spin–orbit coupling a gap in r²SCAN+rVV10 is usually too narrow, so it needn't be nearer the real one than the gap without."], "values": {"formation_energy_eV_per_atom": -1.574, "energy_above_hull_meV_per_atom": 32, "cohesive_energy_eV_per_atom": 2.79, "band_gap_eV": 4.24, "gap_is_direct": true, "least_direct_gap_eV": 4.24, "density_g_per_cm3": 3.81, "volume_Å3_per_atom": 41.2, "magnetic_order": "none", "formation_energy_with_spin_orbit_eV_per_atom": -1.56, "band_gap_with_spin_orbit_eV": 3.93, "least_direct_gap_with_spin_orbit_eV": 3.93, "dimensions_of_bonding": 3, "is_polar": false, "nearest_neighbours_Å": {"Na–I": 3.22, "Rb–I": 3.62, "Cs–I": 3.7}, "neighbours": {"Cs": "6 I (2 at 3.70 and 4 at 3.72 Å) [CsI₆ octahedron, angles 81 to 99°]", "Rb": "6 I (3 at 3.62, 2 at 3.64 and 1 at 3.66 Å) [RbI₆ octahedron, angles 82 to 99°]", "Na1": "6 I (4 at 3.22 and 2 at 3.31 Å) [NaI₆ octahedron, angles 83 to 97°]", "Na2": "6 I (1 at 3.22, 3 at 3.28 and 2 at 3.31 Å) [NaI₆ octahedron, angles 84 to 96°]", "I1": "3 Na (2 at 3.28 and 1 at 3.31 Å) and 3 Rb at 3.62 Å", "I2": "3 Na (1 at 3.22 and 2 at 3.31 Å), 2 Rb at 3.64 Å and 1 Cs at 3.70 Å", "I3": "3 Na (2 at 3.22 and 1 at 3.28 Å), 1 Rb at 3.66 Å and 2 Cs at 3.72 Å"}, "lowest_mixture_of_other_formulas": [{"formula": "NaI", "space_group": "Fm-3m", "share_of_atoms": 0.5, "formation_energy_eV_per_atom": -1.472, "structure_is_from": "the Materials Project"}, {"formula": "RbI", "space_group": "Fm-3m", "share_of_atoms": 0.333, "formation_energy_eV_per_atom": -1.71, "structure_is_from": "the Materials Project"}, {"formula": "CsI", "space_group": "Pm-3m", "share_of_atoms": 0.167, "formation_energy_eV_per_atom": -1.802, "structure_is_from": "the Materials Project"}], "energy_above_that_mixture_meV_per_atom": 32}, "structure": {"cell": {"a": 21.51, "b": 4.807, "c": 9.931, "beta": 105.66}, "sites": [["Cs", "2a", 0, 0, 0], ["Rb", "4i", 0.3334, 0, 0.6668], ["Na", "2c", 0, 0, 0.5], ["Na", "4i", 0.3334, 0, 0.1696], ["I", "4i", 0.1596, 0, 0.6013], ["I", "4i", 0.1779, 0, 0.0655], ["I", "4i", 0.4916, 0, 0.2799]], "relaxed_in": "r²SCAN+rVV10", "before_relaxation": {"source": "a calculated one from the Alexandria database", "space_group": "C2/m", "cell": {"a": 21.913, "b": 4.935, "c": 10.099, "beta": 104.94}, "sites": [["Cs", "2a", 0, 0, 0], ["Rb", "4i", 0.3328, 0, 0.6669], ["Na", "2c", 0, 0, 0.5], ["Na", "4i", 0.3333, 0, 0.1719], ["I", "4i", 0.1597, 0, 0.6], ["I", "4i", 0.1775, 0, 0.0649], ["I", "4i", 0.492, 0, 0.279]]}}, "notes_on_the_results": {"notes": ["Through its 6 I, each Na shares edges with 6 Na. That count leaves out Cs and Rb.", "No moments survive from a start with parallel spins.", "The band gap is direct, at Γ."], "on_the_method": {"known_error": "On compounds with a large volume per atom in our tests, it missed measured formation enthalpies by 0.06 eV per atom and volumes by 1.7% on average. Its competing phases and elements may have used any of our builds. Put on one zero, their energies agreed within 0.13 meV per atom in nine of ten, but about one magnetic run in fifty ended in another state."}}, "run_times": {"relaxation_and_ground_state": ["The learned potential PET-MAD, first guess at the structure, which DFT may not use (12 atoms): 9 s on 4 vCPUs (AMD EPYC).", "Our DFT code, r²SCAN+rVV10 single point, 2 runs (12 atoms): 10 s (15 k-points) and 17 s (24 k-points, spin-polarised) on 4 vCPUs (Intel Xeon).", "Our DFT code, r²SCAN+rVV10 relaxation, 2 runs (12 atoms): 9 s (24 k-points, 5 steps) and 23 s (96 k-points, 2 steps) on 16 vCPUs (Intel Xeon).", "Our DFT code, r²SCAN+rVV10 single point with band energies (12 atoms, 24 k-points, bands at 74 k-points): 25 s on 16 vCPUs (Intel Xeon).", "Our DFT code, r²SCAN+rVV10 single point with band energies (12 atoms, 24 k-points, bands at 5 k-points): 16 s on 4 vCPUs (Intel Xeon).", "Our DFT code, r²SCAN+rVV10+SOC single point with band energies, 2 runs (12 atoms, 15 k-points): 15 s (bands at 9 k-points) and 29 s (with a search for the band edges over many further k-points) on 16 vCPUs (Intel Xeon).", "Together these used 30 vCPU-minutes."]}}